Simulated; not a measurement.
{"formula": "FeTe2O5Br", "space_group": "P2_1/c", "property": "formation and cohesive energy", "units": {"formation energy": "eV per atom", "cohesive energy": "eV per atom"}, "notes": ["The measured volume is a single paper's, mostly at room temperature, and other papers' can differ from it by 1 or 2%.", "These energies are for 0 K, without zero-point motion, and without spin–orbit coupling unless their method names it.", "The starting structure is a measured one from the Crystallography Open Database, with 72 atoms in the primitive cell.", "The ground states with a U are in r²SCAN+U+rVV10 (U = 2.5 eV on Fe) and PBE+U (U = 3.5 eV on Fe).", "Each ground state has the lowest of a few collinear magnetic orders, which needn't be the real crystal's.", "A method without structure_from relaxed the crystal itself. Its time sums all of its runs on this crystal, with any search of magnetic orders. A method with structure_from starts from that ground state, whose runs its time leaves out, and so does one with relaxed_again_from, which then relaxes the crystal by its own method. Runs on elements and free atoms, which many crystals share, are mostly left out too. Machines differ, so like runs' times can differ severalfold. K-points are counted before symmetry."], "caution": "Some of these results are doubtful; see the notes after them.", "calculated": {"the local density approximation": [{"method": "LDA", "program": "our DFT code", "notes": ["Its PAW files were made for PBE, and in tests two programs' LDA formation energies typically differed by 0.01 eV per atom, and by 0.02 in oxides."], "caution": "Some of these results are doubtful; see the notes after them.", "values": {"formation energy": -1.158}, "volume_above_measured_percent": -8.7, "magnetic_order": "ferrimagnetic", "vCPU_hours": 39, "longest_run": "Our DFT code, LDA relaxation (144 atoms, 12 k-points, spin-polarised, 23 steps): 23 min on 16 vCPUs (AMD EPYC)"}], "GGAs": [{"method": "BLYP", "program": "our DFT code", "caution": "Some of these results are doubtful; see the notes after them.", "values": {"formation energy": -0.975}, "volume_above_measured_percent": 86.4, "magnetic_order": "antiferromagnetic", "vCPU_hours": 51, "longest_run": "Our DFT code, BLYP relaxation, unconverged (72 atoms, 24 k-points, spin-polarised, 31 steps): 31 min on 16 vCPUs (Intel Xeon)", "notes_on_the_results": {"notes": ["Its layers, chains or molecules are all but unbound in this functional, so its volume probably depends on where the relaxation stopped."]}}, {"method": "PBE", "program": "our DFT code", "values": {"formation energy": -0.956}, "volume_above_measured_percent": 6.6, "magnetic_order": "antiferromagnetic", "vCPU_hours": 35, "longest_run": "Our DFT code, PBE single point with band energies (144 atoms, 24 k-points, bands at 42 k-points, spin-polarised): 34 min on 16 vCPUs (Intel Xeon)"}, {"method": "PBEsol", "program": "our DFT code", "values": {"formation energy": -0.998}, "volume_above_measured_percent": -1.8, "magnetic_order": "antiferromagnetic", "vCPU_hours": 30, "longest_run": "Our DFT code, PBEsol single point with band energies (144 atoms, 24 k-points, bands at 11 k-points, spin-polarised): 15 min on 16 vCPUs (AMD EPYC)", "notes_on_the_results": {"notes": ["Its formation energy is from hcp Fe (space group P6_3/mmc, antiferromagnetic in PBEsol, unlike the real metal; PBEsol puts this form 37 meV per atom lower than bcc Fe), trigonal Te (space group P3_121), solid Br₂ (space group Cmce) and O₂ molecules."]}}, {"method": "revPBE", "program": "our DFT code", "caution": "Some of these results are doubtful; see the notes after them.", "values": {"formation energy": -0.857}, "volume_above_measured_percent": 44.4, "magnetic_order": "antiferromagnetic", "vCPU_hours": 37, "longest_run": "Our DFT code, revPBE single point with band energies (144 atoms, 16 k-points, bands at 32 k-points, spin-polarised): 20 min on 16 vCPUs (Intel Xeon)", "notes_on_the_results": {"notes": ["Its layers, chains or molecules are all but unbound in this functional, so its volume probably depends on where the relaxation stopped."]}}, {"method": "RPBE", "program": "our DFT code", "caution": "Some of these results are doubtful; see the notes after them.", "values": {"formation energy": -0.855}, "volume_above_measured_percent": 60.2, "magnetic_order": "antiferromagnetic", "vCPU_hours": 41, "longest_run": "Our DFT code, RPBE relaxation (144 atoms, 15 k-points, spin-polarised, 2 steps): 15 min on 16 vCPUs (Intel Xeon)", "notes_on_the_results": {"notes": ["Its layers, chains or molecules are all but unbound in this functional, so its volume probably depends on where the relaxation stopped."]}}], "GGAs with dispersion forces": [{"method": "PBE+D3", "program": "our DFT code", "caution": "Some of these results are doubtful; see the notes after them.", "values": {"formation energy": -0.997}, "volume_above_measured_percent": 0.8, "magnetic_order": "antiferromagnetic", "vCPU_hours": 32, "longest_run": "Our DFT code, PBE+D3 single point with band energies (144 atoms, 24 k-points, bands at 23 k-points, spin-polarised): 22 min on 16 vCPUs (Intel Xeon)", "notes_on_the_results": {"notes": ["D3's coefficients change steeply with this crystal's size, which may have given it a false cell, energy, modulus or magnetic order."]}}, {"method": "revPBE+D3", "program": "our DFT code", "caution": "Some of these results are doubtful; see the notes after them.", "values": {"formation energy": -0.936}, "volume_above_measured_percent": 0.2, "magnetic_order": "antiferromagnetic", "vCPU_hours": 30, "longest_run": "Our DFT code, revPBE+D3 relaxation (144 atoms, 6 k-points, spin-polarised, 11 steps): 17 min on 16 vCPUs (Intel Xeon)", "notes_on_the_results": {"notes": ["D3's coefficients change steeply with this crystal's size, which may have given it a false cell, energy, modulus or magnetic order."]}}], "meta-GGAs": [{"method": "LAK", "program": "VASP 6.6.1", "values": {"formation energy": -1.252}, "volume_above_measured_percent": 6.0, "magnetic_order": "ferrimagnetic, undecided"}, {"method": "revTPSS", "program": "VASP 6.6.1", "notes": ["In our tests this functional took one or more elements, which it isn't run on, to energies that seem too low by over 0.1 eV per atom. A compound could do the same."], "values": {"formation energy": -0.994}, "volume_above_measured_percent": 1.0, "magnetic_order": "ferrimagnetic, undecided"}, {"method": "r²SCAN", "program": "our DFT code", "values": {"formation energy": -1.148, "cohesive energy": 3.9}, "volume_above_measured_percent": 2.4, "magnetic_order": "antiferromagnetic", "vCPU_hours": 29, "longest_run": "Our DFT code, r²SCAN single point with band energies (144 atoms, 3×3×3 k-mesh, bands at 24 k-points, spin-polarised): 14 min on 16 vCPUs (Intel Xeon)"}, {"method": "r²SCAN+D3", "program": "our DFT code", "values": {"formation energy": -1.168}, "volume_above_measured_percent": 0.0, "magnetic_order": "antiferromagnetic", "vCPU_hours": 27, "longest_run": "Our DFT code, r²SCAN+D3 single point with band energies (144 atoms, 3×3×3 k-mesh, bands at 24 k-points, spin-polarised): 15 min on 16 vCPUs (AMD EPYC)"}, {"method": "r²SCAN+D4", "program": "our DFT code", "values": {"formation energy": -1.186}, "volume_above_measured_percent": 0.2, "magnetic_order": "antiferromagnetic", "vCPU_hours": 28, "longest_run": "Our DFT code, r²SCAN+D4 single point with band energies (144 atoms, 3×3×3 k-mesh, bands at 21 k-points, spin-polarised): 15 min on 16 vCPUs (Intel Xeon)"}, {"method": "r²SCAN+rVV10", "program": "our DFT code", "values": {"formation energy": -1.191, "cohesive energy": 4.04}, "volume_above_measured_percent": -0.7, "magnetic_order": "antiferromagnetic", "vCPU_hours": 27, "longest_run": "Our DFT code, r²SCAN+rVV10 single point with band energies (144 atoms, 3×3×3 k-mesh, bands at 27 k-points, spin-polarised): 16 min on 16 vCPUs (AMD EPYC)"}, {"method": "r²SCAN+rVV10, corrected for spin–orbit coupling", "program": "our DFT code", "structure_from": "r²SCAN+rVV10", "spin_orbit_shift_from": {"formation energy": "r²SCAN+rVV10+SOC in our DFT code"}, "values": {"formation energy": -1.178}, "vCPU_hours": 95, "longest_run": "Our DFT code, r²SCAN+rVV10+SOC single point with band energies (144 atoms, 4 k-points, bands at 10 k-points): 3.0 h on 32 vCPUs (Intel Xeon)"}, {"method": "r²SCAN, corrected for spin–orbit coupling", "program": "our DFT code", "structure_from": "r²SCAN", "spin_orbit_shift_from": {"formation energy": "r²SCAN+SOC in our DFT code"}, "values": {"formation energy": -1.136}, "vCPU_hours": 61, "longest_run": "Our DFT code, r²SCAN+SOC single point with band energies (144 atoms, 4 k-points, bands at 11 k-points): 1.9 h on 32 vCPUs (AMD EPYC)"}], "functionals with a Hubbard U": [{"method": "PBE+U", "program": "our DFT code", "is_fitted_to_such_measurements": true, "notes": ["The reference energies of O₂, F₂, Cl₂ and each metal with a U, and most values of U, were fitted to measured formation enthalpies, which may have included this crystal's."], "values": {"formation energy": -1.284}, "volume_above_measured_percent": 6.5, "magnetic_order": "antiferromagnetic", "vCPU_hours": 31, "longest_run": "Our DFT code, PBE+U single point with band energies (144 atoms, 24 k-points, bands at 66 k-points, spin-polarised): 32 min on 16 vCPUs (Intel Xeon)"}, {"method": "r²SCAN+U+rVV10", "program": "our DFT code", "is_fitted_to_such_measurements": true, "notes": ["The reference energies of O₂, F₂, Cl₂ and each metal with a U, and most values of U, were fitted to measured formation enthalpies, which may have included this crystal's."], "values": {"formation energy": -1.216}, "volume_above_measured_percent": -0.6, "magnetic_order": "antiferromagnetic", "vCPU_hours": 39, "longest_run": "Our DFT code, r²SCAN+U+rVV10 single point with band energies (144 atoms, 24 k-points, bands at 22 k-points, spin-polarised): 23 min on 16 vCPUs (Intel Xeon)", "notes_on_the_results": {"notes": ["Spin–orbit coupling: no result, so neither the bands nor the formation energy is corrected for it."]}}], "hybrid functionals": [{"method": "B3LYP", "program": "our DFT code", "values": {"formation energy": -1.109}, "volume_above_measured_percent": 10.5, "magnetic_order": "ferrimagnetic, undecided", "vCPU_hours": 35, "longest_run": "Our DFT code, B3LYP single point (72 atoms, 2 k-points, spin-polarised): 12 min on 32 vCPUs (AMD EPYC)"}, {"method": "HSE06+D3", "program": "our DFT code", "caution": "Some of these results are doubtful; see the notes after them.", "values": {"formation energy": -1.125}, "volume_above_measured_percent": -2.4, "magnetic_order": "ferrimagnetic, undecided", "vCPU_hours": 38, "longest_run": "Our DFT code, HSE06+D3 single point (72 atoms, 2 k-points, spin-polarised): 15 min on 32 vCPUs (AMD EPYC)", "notes_on_the_results": {"notes": ["D3's coefficients change steeply with this crystal's size, which may have given it a false cell, energy, modulus or magnetic order."]}}, {"method": "HSEsol", "program": "our DFT code", "values": {"formation energy": -1.152}, "volume_above_measured_percent": -1.8, "magnetic_order": "ferrimagnetic, undecided", "vCPU_hours": 95, "longest_run": "Our DFT code, HSEsol relaxation (72 atoms, 2 k-points, spin-polarised, 8 steps): 37 min on 32 vCPUs (AMD EPYC)"}, {"method": "PBE0", "program": "our DFT code", "values": {"formation energy": -1.108}, "volume_above_measured_percent": 3.2, "magnetic_order": "ferrimagnetic, undecided", "vCPU_hours": 35, "longest_run": "Our DFT code, PBE0 single point (72 atoms, 2 k-points, spin-polarised): 11 min on 32 vCPUs (AMD EPYC)"}, {"method": "r²SCAN0", "program": "our DFT code", "values": {"formation energy": -1.231}, "volume_above_measured_percent": 1.1, "magnetic_order": "ferrimagnetic, undecided", "vCPU_hours": 35, "longest_run": "Our DFT code, r²SCAN0 single point (72 atoms, 2 k-points, spin-polarised): 11 min on 32 vCPUs (AMD EPYC)"}, {"method": "r²SCANh", "program": "our DFT code", "values": {"formation energy": -1.181}, "volume_above_measured_percent": 2.0, "magnetic_order": "ferrimagnetic, undecided", "vCPU_hours": 37, "longest_run": "Our DFT code, r²SCANh single point (72 atoms, 2 k-points, spin-polarised): 17 min on 32 vCPUs (AMD EPYC)"}]}, "without_a_value": [{"methods": ["AM05 in VASP"], "why": "It ran, and gave no value of this that we count. Its report says: Elemental O couldn't be calculated in AM05, so there is no formation energy."}, {"methods": ["BEEF-vdW in VASP", "vdW-DF2 in VASP", "rev-vdW-DF2 in VASP", "optB86b-vdW in VASP", "optB88-vdW in VASP", "vdW-DF-cx in VASP", "vdW-DF3-opt2 in VASP", "rVV10 in VASP", "r²SCAN in VASP"], "why": "It gave no result. It was stopped before it finished."}, {"methods": ["SCAN in VASP"], "why": "Our set-up doesn't run it."}, {"methods": ["OFR2 in VASP"], "why": "Our set-up doesn't run it."}], "notes_on_the_results": {"notes_on_several_methods": [{"methods": ["LDA", "BLYP", "revPBE", "RPBE"], "note": "Its relaxation moved far from the starting structure, so its bonding may differ from the real crystal's."}]}}